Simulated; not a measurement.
{"formula": "LaScIr", "space_group": "Pnma", "property": "electric field gradients and quadrupole couplings", "method": {"name": "r²SCAN", "program": "dft", "known_error": "These runs use's own PAW data, which differ from the ground state's."}, "notes": ["The gradients are for atoms at rest. Vzz is the tensor's principal value of largest size. A coupling is the size of eQVzz/h, for the isotope's tabulated quadrupole moment Q (Stone, IAEA, INDC(NDS)-0833, 2021).", "Spin–orbit coupling is left out, which can move the gradients at and beside Ir. In our tests it moved some heavy elements' by next to nothing, and Bi's in Bi₂Se₃ by over half."], "caution": "Some of these results are doubtful; see the notes after them.", "values": {"sites": {"La": {"Vzz_1e21_V_per_m2": 13.1, "asymmetry": 0.07, "isotope": "139La", "quadrupole_coupling_size_MHz": 65.4, "highest_NQR_line_MHz": 14.0}, "Sc": {"Vzz_1e21_V_per_m2": 1.32, "asymmetry": 0.96, "isotope": "45Sc", "quadrupole_coupling_size_MHz": 7.01, "highest_NQR_line_MHz": 1.35}, "Ir": {"Vzz_1e21_V_per_m2": 44.0, "asymmetry": 0.13, "Vzz_axis": "at 35° to its shortest bond (to Sc)", "isotope": "191Ir", "quadrupole_coupling_size_MHz": 867, "highest_NQR_line_MHz": 435}}}, "structure": {"cell": {"a": 7.237, "b": 4.772, "c": 8.206}, "sites": [["La", "4c", 0.0325, 0.25, 0.1762], ["Sc", "4c", 0.1295, 0.25, 0.581], ["Ir", "4c", 0.266, 0.25, 0.9196]], "relaxed_in": "r²SCAN", "starting_structure": "a guess, made by putting other elements into another crystal's structure, and relaxing or resizing it with learned potentials"}, "ground_state": {"method": "r²SCAN", "program": "dft", "energy_above_hull_meV_per_atom": 1, "magnetic_order": "none"}, "notes_on_the_results": {"notes": ["Among the atoms of Ir, Vzz lies along 2 different directions.", "By Löwdin's projections in the DFT code, Ir's d orbitals hold 8.11 electrons, and dxy + dx²−y² − (dxz + dyz)/2 − dz² is +0.03, with z along the axis of Vzz. These counts move charge from anions to cations, so they compare only between sites with like neighbours, and to about 0.03 electron. A positive imbalance makes Vzz more positive, but uneven p orbitals, which aren't counted, often outweigh it.", "The gradient at Ir is less sure than the known error says.", "At La and Sc, a coarser mesh of k-points may change the gradient by up to a quarter, or by 0.04 × 10²¹ V/m² where it is small.", "Where the asymmetry is near 1, Vzz's sign and axis say little."]}, "run_times": {"this_property": ["r²SCAN single point with electric field gradients (12 atoms, 672 k-points): 1.8 min on 4 vCPUs (Intel Xeon).", "r²SCAN single point with electric field gradients on a coarser k-mesh as a check (12 atoms, 320 k-points): 28 s on 4 vCPUs (Intel Xeon).", "r²SCAN single point (12 atoms, 320 k-points): 10 s on 16 vCPUs (AMD EPYC).", "Together these used 12 vCPU-minutes."]}}